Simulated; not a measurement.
{"formula": "LaMg4Rh", "space_group": "Pmma", "property": "optical response and colour of a metal", "method": {"name": "r²SCAN", "program": "dft", "known_error": "In our tests on 21 metals, its reflectance near 633 nm missed the measured one by 4 percentage points in the median, but by 19 to 28 in copper, TiN and AuAl₂, and in an earlier test by 38 in VN."}, "notes": ["The spectrum is that of independent particles, without local fields or spin–orbit coupling. The free electrons' damping isn't calculated, but taken as 0.1 eV. The transitions between bands are smeared by 0.1 eV, and their lifetimes, which would smooth peaks and dips, are left out.", "A reflectance is a flat surface's at normal incidence, and the colour is that of its mirror reflection in daylight. They and ε are means over polarisations. The film is free-standing and has that mean ε, and the sunlight is AM1.5G. The sphere is far smaller than the wavelength, and a value for a range is a mean over photon energy.", "r²SCAN misplaces the f levels of La, so the transitions from or to them are unreliable.", "The lowest plasmon is taken as the first energy at which ε₁ rises through zero with an ε₂ under 2, or under 5 if that zero is sharp. The strongest peak of energy loss can lie far higher. Over 8 eV ε₁ often grazes zero, so the plasmon can be many eV wide, and another zero could have counted. Its energy hasn't been tested against measurement."], "values": {"unscreened_plasma_energy_of_free_electrons_eV": 3.5, "least_unscreened_plasma_energy_over_polarisations_eV": 2.66, "polarisation_of_plasmon_and_onset": "along b", "lowest_plasmon_eV": 10.91, "interband_onset_eV": null, "reflectance_percent": {"450 nm": 54, "550 nm": 58, "633 nm": 64, "650 nm": 65}, "permittivity_at_633_nm": {"ε1": -9.5, "ε2": 14}, "interband_ε2": {"0.5 eV": 92, "0.75 eV": 52, "1 eV": 42, "1.25 eV": 30, "1.5 eV": 21, "2 eV": 13, "3 eV": 8.8, "5 eV": 4.5}, "plasmonic_quality_−ε1/ε2_at_633_nm": 0.67, "colour_CIELAB": {"L*": 81, "a*": 3, "b*": 4, "C*": 5}, "sunlight_absorbed_by_an_opaque_piece_percent": 35, "daylight_through_a_10_nm_film_percent": 34, "width_of_hyperbolic_range_eV": 0.0, "absorption_of_a_small_sphere_in_water_um2_per_um3": {"400 to 700 nm": 24, "700 to 1350 nm": 5.1}, "mean_interband_ε2_from_800_to_2500_nm": 43}, "structure": {"cell": {"a": 8.388, "b": 4.491, "c": 7.439}, "sites": [["La", "2e", 0.25, 0, 0.4221], ["Mg", "2a", 0, 0, 0], ["Mg", "2f", 0.25, 0.5, 0.0365], ["Mg", "4j", 0.061, 0.5, 0.7071], ["Rh", "2e", 0.25, 0, 0.7719]], "relaxed_in": "r²SCAN", "starting_structure": "a calculated one from the Alexandria database"}, "ground_state": {"method": "r²SCAN", "program": "dft", "energy_above_hull_meV_per_atom": 0, "magnetic_order": "none"}, "notes_on_the_results": {"notes": ["The free electrons' plasma energy is 3.50 eV (3.2 along a, 4.4 along b and 2.7 along c). The plasmon is given for light polarised along b, where the crystal conducts best. With the transitions between bands, the lowest plasmon lies at 10.91 eV, where that polarisation's ε₁ rises through zero and ε₂, with the free electrons' part, is 0.58.", "For light polarised along b, the ε₂ of the transitions between bands is already over 1 at 0.3 eV, the lowest energy that is looked at, so no onset is given. A clear window, in which it stays under 1 just above the plasmon, is looked for only where the plasmon lies under 5 eV.", "At 633 nm, depending on the polarisation, it reflects 59% along a, 68% along b and 66% along c, a contrast of 9 points.", "The absorption of a small sphere of it in water has no strong, clear peak between 0.5 and 5 eV, but rises to 116 μm² per μm³ by 5 eV. The sphere's plasmon needs ε₁ near −3.5 and a small ε₂."]}, "run_times": {"this_property": ["r²SCAN single point with independent-particle optics (12 atoms, 224 k-points, 112-point k-mesh for the optics, 183 bands, k·p interpolation between the k-points): 2.5 min on 4 vCPUs (AMD EPYC)."]}}